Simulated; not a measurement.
{"film": "amorphous In–Zn oxide (In:Zn = 1:1)", "defect": "one added H", "method": "Plane-wave PAW DFT in VASP 6.6.1, with the potentials In_d, Ga_d_GW, Zn, O and H, at 450 eV, in a periodic amorphous cell of about 72 metal atoms, made self-consistent at the one k-point (¼, ¼, ¼). Each run begins with a rough one in PBEsol, which in a charged cell gives a BRMIX warning, as it starts from neutral atoms. Every run is a single point at a structure that r²SCAN relaxed in our DFT code, in a cell that a learned potential had quenched. A defect's structure is a minimum from a search about one site. It needn't be the lowest there, nor its charge the stable one. The cell has one defect for about 100 O, and a uniform background cancels any charge. Its O are matched to the perfect film's by the least movement, which also names any vacant site, and a distance from the defect is from the nearest of that site and its H. The O K edge is the absorption of X-rays by one O's 1s electron, in the dipole approximation, as the mean of three polarisations. The cell is made self-consistent, without spin, with a whole 1s electron or half of one taken from that O and from the cell, in the meta-GGA r²SCAN or LAK. With that density held, the empty levels are found at four special k-points. A line's energy is its level, plus the cost in total energy of the whole hole in the same functional, plus one constant for each method, which puts crystalline ZnO's highest peak at 537.6 eV, the median of seven published spectra, which span 1.1 eV. Lines are Gaussians, 1 eV wide at half height, and there are no vibrations or excitations of a second electron. Everything is for 528 to 548 eV. The edge is where the cross-section first reaches 0.25 Mb, the mean energy is weighted by it, and a peak is a maximum that stands out by 3% of the highest. An initial-state shift is the depth of r²SCAN's 1s level with no hole, less the mean in the perfect cell. For that, the levels of the half of the atoms that lie furthest from the defect are aligned with the perfect cell's. The O is the hydroxyl's, or at a vacancy the one within 4 Å whose level the vacancy changes most, up or down. It's compared with the O at the same site of the perfect film. A film's spectrum would be the mean over all its O. The initial-state shifts aren't corrected for the charged defect's periodic images or background. In, Ga and Zn count as bonded to O within 2.65, 2.35 and 2.5 Å, and to H within 2.45, 2.2 and 2.25, and H to O within 1.3.", "film's_making": "The film is modelled by 7 cubic, periodic and stoichiometric cells of 162 atoms, with no surface and no hydrogen of their own. A learned potential cooled each from a melt, at 10 K/ps from 1,900 to 700 K, at no pressure. 5 more of this film's cells were dropped for beginning to crystallise. r²SCAN relaxed the cells to zero pressure, though a cube keeps a shear stress of about 1 GPa, and aged them: it put a vacancy (neutral, and +2) or a proton at each O, or a hydride beside each metal atom, relaxed, undid that and relaxed again, and kept any form that was over 0.04 eV lower with no O–O or metal–metal bond. A wider search can still find lower ones. A sputtered or ALD film isn't made so, and its structure may differ.", "known_errors": "At three sites in r²SCAN with a whole hole, a 3×3×3 mesh in place of the four k-points changed the cross-section by 1% on average, and moved the edge and peaks by at most 0.1 eV, though a faint peak can come or go. No larger cell was tried, and no second code has repeated a spectrum.", "lab_check": "Six measured peaks of crystalline β-Ga₂O₃, In₂O₃ and Mg(OH)₂ were compared with our nearest ones. On the scale that we had fixed beforehand, from the highest peaks of ZnO and MgO, r²SCAN's with a whole hole were 1.0 eV off on average, or 30% of the peaks' spacing, which misses our bar of 15%. That matched different peaks of MgO, so after seeing the spectra we set the scale here on ZnO alone. On it the miss is 0.5 eV (15%) with a whole hole in either functional, which is no fresh test. Half a hole does as well on the oxides, but gives no separate first peak in the hydroxide. The heights weren't checked, and we found no measured spectrum of a film like these or of a defect.", "series": "O K edges: added H atoms in amorphous In–Zn oxide (In:Zn = 1:1)", "cell": {"name": "cell 5, site 127", "atoms_with_no_defect": "In36 Zn36 O90", "side_Å": 12.79, "film's_density_g/cm³": 6.32}, "charge": "+1", "hydrogen_is": "a hydroxyl", "atoms_within_4_Å_of_the_defect_or_described_below,_by_their_numbers_in_this_cell,_xyz_in_Å": "H 162: 0.00 0.00 0.00; O 127: 0.78 0.44 -0.45; O 133: -1.27 -0.74 0.88; Zn 51: 0.34 1.90 -1.58; Zn 55: 1.60 -0.99 -1.64; O 110: 0.65 -2.48 -0.71; O 98: 1.70 -0.85 1.93; In 12: 2.06 1.12 1.41; In 3: -0.20 -1.05 2.75; In 30: -1.38 -2.68 0.03; In 7: -3.06 0.47 0.70; O 152: 0.94 2.80 1.69; In 32: 2.10 -2.56 0.88; O 81: -1.41 2.81 -1.70; O 150: 3.26 -1.37 -0.59; O 74: -0.36 0.87 3.66; O 161: -2.49 2.61 1.18; O 126: -3.56 0.49 -1.32; O 145: -2.84 -2.26 -1.45; O 153: 0.46 1.79 -3.53; O 156: 0.40 -3.46 1.92", "O": "atom 127", "is": "a hydroxyl's O", "neighbours_(and_how_many_O_each_metal_has)": "Zn at 1.90 Å (4 O), Zn at 2.03 Å (4 O), In at 2.35 Å (5 O); H at 1.002 Å", "from_the_defect_Å": 1.0, "in_the_perfect_film": "Zn at 1.84 Å (4 O), Zn at 1.90 Å (4 O), In at 2.09 Å (5 O)", "moved_from_there_Å": 0.34, "initial-state_shift_in_r²SCAN_eV": 1.03, "of_which_the_change_from_the_perfect_film_eV": 1.67, "absorption_in_the_perfect_film": {"cross-section_in_Mb_at_every_0.5_eV_from_528_eV": {"r²SCAN, whole hole": "0.00 0.00 0.00 0.00 0.02 0.05 0.15 0.30 0.46 0.64 0.71 0.77 0.79 0.68 0.63 0.66 0.66 0.69 0.82 0.83 0.70 0.61 0.56 0.53 0.49 0.50 0.55 0.55 0.53 0.50 0.44 0.41 0.40 0.36 0.32 0.30 0.32 0.32 0.30 0.31 0.34", "r²SCAN, half a hole": "0.00 0.00 0.00 0.02 0.05 0.11 0.21 0.30 0.42 0.54 0.69 0.83 0.80 0.72 0.72 0.74 0.71 0.80 0.94 0.96 0.88 0.77 0.70 0.64 0.61 0.66 0.68 0.69 0.68 0.60 0.55 0.52 0.47 0.42 0.38 0.38 0.38 0.34 0.35 0.38 0.40", "LAK, whole hole": "0.00 0.00 0.00 0.01 0.02 0.07 0.19 0.35 0.51 0.68 0.74 0.76 0.71 0.62 0.60 0.64 0.63 0.67 0.79 0.78 0.68 0.61 0.56 0.53 0.49 0.49 0.53 0.53 0.52 0.48 0.41 0.38 0.37 0.34 0.31 0.29 0.31 0.31 0.29 0.30 0.33"}, "peaks_in_eV_(and_Mb)": {"r²SCAN, whole hole": "533.8 (0.80), 537.3 (0.85), 541.2 (0.56), 546.3 (0.33)", "r²SCAN, half a hole": "533.6 (0.83), 537.3 (0.97), 541.7 (0.69)", "LAK, whole hole": "533.5 (0.76), 537.2 (0.81), 541.2 (0.54), 546.3 (0.32)"}, "edge_eV": {"r²SCAN, whole hole": 531.33, "r²SCAN, half a hole": 531.24, "LAK, whole hole": 531.18}, "mean_energy_eV": {"r²SCAN, whole hole": 538.49, "r²SCAN, half a hole": 538.72, "LAK, whole hole": 538.39}}, "absorption_with_the_defect": {"cross-section_in_Mb_at_every_0.5_eV_from_528_eV": {"r²SCAN, whole hole": "0.00 0.00 0.00 0.00 0.00 0.00 0.00 0.00 0.01 0.03 0.10 0.22 0.39 0.59 0.73 0.74 0.75 0.69 0.68 0.94 1.45 1.74 1.50 1.16 1.02 0.89 0.65 0.46 0.39 0.41 0.43 0.42 0.40 0.38 0.37 0.37 0.37 0.34 0.29 0.27 0.29", "r²SCAN, half a hole": "0.00 0.00 0.00 0.00 0.00 0.00 0.00 0.01 0.03 0.06 0.13 0.22 0.35 0.52 0.63 0.70 0.69 0.64 0.65 0.74 0.86 1.07 1.21 1.15 1.22 1.51 1.50 1.07 0.77 0.68 0.63 0.59 0.56 0.51 0.48 0.48 0.46 0.38 0.33 0.35 0.36", "LAK, whole hole": "0.00 0.00 0.00 0.00 0.00 0.00 0.00 0.00 0.01 0.04 0.11 0.24 0.40 0.59 0.75 0.76 0.72 0.66 0.68 0.95 1.46 1.72 1.43 1.09 0.96 0.86 0.66 0.47 0.38 0.39 0.42 0.42 0.39 0.39 0.38 0.36 0.36 0.34 0.29 0.26 0.28"}, "peaks_in_eV_(and_Mb)": {"r²SCAN, whole hole": "535.9 (0.75), 538.5 (1.74)", "r²SCAN, half a hole": "535.7 (0.71), 539.0 (1.21), 540.7 (1.58)", "LAK, whole hole": "535.2 (0.77), 538.4 (1.72)"}, "edge_eV": {"r²SCAN, whole hole": 533.59, "r²SCAN, half a hole": 533.66, "LAK, whole hole": 533.54}, "mean_energy_eV": {"r²SCAN, whole hole": 539.53, "r²SCAN, half a hole": 540.2, "LAK, whole hole": 539.49}}, "change_from_the_perfect_film_eV": {"edge": {"r²SCAN, whole hole": 2.27, "r²SCAN, half a hole": 2.42, "LAK, whole hole": 2.36}, "mean energy": {"r²SCAN, whole hole": 1.04, "r²SCAN, half a hole": 1.48, "LAK, whole hole": 1.11}}, "run_times": ["r²SCAN ground state, with core levels and field gradients, in VASP, 2 runs (162 to 163 atoms): 924 to 1,143 s each on 16 vCPUs (AMD EPYC).", "r²SCAN single point with a core hole, and its absorption at that density, in VASP, 2 runs (162 to 163 atoms): 1,743 to 2,223 s each on 16 vCPUs (AMD EPYC, Intel Xeon).", "r²SCAN single point with half a core hole, and its absorption at that density, in VASP, 2 runs (162 to 163 atoms): 1,611 to 2,415 s each on 16 vCPUs (AMD EPYC).", "LAK single point with a core hole, and its absorption at that density, in VASP, 2 runs (162 to 163 atoms): 1,438 to 2,607 s each on 16 vCPUs (AMD EPYC).", "LAK ground state, with core levels and field gradients, in VASP, 2 runs (162 to 163 atoms): 929 to 970 s each on 16 vCPUs (AMD EPYC)."]}